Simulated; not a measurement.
{"material": "amorphous SiO₂/largely crystalline HfO₂ with an oxide layer of 50% Be and 50% Cs", "family": "dipole layers between amorphous silica and largely crystalline hafnia", "design": {"dopant": "Cs", "codopant": "Be", "share": 50}, "added_cations_1e14_per_cm2": {"Be": 3.63, "Cs": 3.63}, "method": "Learned potentials made this structure. NEP89 quenched the two films, and PET-MAD relaxed them, and then, with every mass set to 25 u, melted the middle of the stack at 5000 K, held it at 3200 K for 4.5 ps, cooled it to 1400 K in 9 ps and then to 100 K, and relaxed it. r²SCAN at 500 eV (PAW, Γ point, dipole correction) then relaxed it for up to 12 steps, towards 0.12 eV/Å. Atoms tagged 0 stayed where the potentials put them, and those tagged 2 moved as one body. The undoped stacks' and crystalline oxides' values were calculated beforehand in the DFT code, with the same PAW files. A threshold shift is the vacuum step of a blank, which is the same stack with a layer of HfO₂, less this stack's.", "check_against_measurements": "This method missed its check: for six elements, differences between mean shifts were 0.32 V off, where 0.25 was allowed and predicting no change gives 0.44. That supports a large change's direction, and not its size. The other quantities are unchecked. No measured shift was compared for Be. No measured shift was compared for Cs.", "limits": "There is no silicon channel, gate metal or fixed charge, and the layer was put at the interface by hand. The potentials have no explicit long-range electrostatics. PET-MAD's energies favour large dipoles more than r²SCAN's do, so it probably exaggerates differences between layers. The slab's free faces can set its gap. The melt's height is fixed by an assumed volume for each oxide, which the added thickness mostly repeats.", "note": "This is one small glass. Its step scatters from glass to glass by 0.6 to 1.2 V, depending on the layer, so only the mean of many is a prediction. A state's shares are as the DFT code divides it among the atoms, and another division would give other shares.", "zero_of_the_shifts": "The blank only adds HfO₂ to HfO₂, which should shift nothing, yet its vacuum step lies 0.26 ± 0.05 V from that of the stack with no layer, for an unknown cause. So the zero of these shifts is unsure by about that much, and those from the blank were mostly more negative than the measured ones.", "threshold_shift_of_all_cells_V": {"mean": -1.373, "standard_error": 0.101, "cells": 124, "mean_from_the_stack_with_no_layer": -1.105}, "r2SCAN": {"vacuum_step_hafnia_less_silica_eV": -1.242, "slab_gap_eV": 4.045, "highest_filled_state_shares": {"O": 0.93, "Si": 0.04, "Hf": 0.0, "Be": 0.0, "Cs": 0.03}, "lowest_empty_state_shares": {"O": 0.4, "Si": 0.0, "Hf": 0.58, "Be": 0.0, "Cs": 0.01}, "threshold_shift_V": -0.654, "largest_force_left_eV_per_angstrom": 0.107, "dopants": {"Be": {"effective_coordination_number": 3.06, "oxygen_bond_angstrom": 1.548, "share_of_its_oxygens_on_Si": 0.33, "share_of_its_oxygens_on_Hf": 0.75}, "Cs": {"effective_coordination_number": 5.63, "oxygen_bond_angstrom": 3.065, "share_of_its_oxygens_on_Si": 0.68, "share_of_its_oxygens_on_Hf": 0.37}}, "Si_O_Si_bridges": 44, "oxygens_on_one_Si": 9, "O_O_bonds": 0}, "structure_from_the_learned_potentials": {"cell_angstrom": [10.5, 10.5, 29.0], "elements": "O O O O Si Si O Si Si Si Si O O Si O O O O Si O O O Si O O O Si Si O Si Si Si Si O O O O Si O O O Si O Si O O O O Si O O O O O O Si Si O Si O O O O O Si O O O O Si O O Hf O O O O O O O O O O O O O O Hf O Hf O Hf O O Hf O O O O O Hf Hf O Hf O O O O O Hf O Hf Hf Hf O Hf O Hf O Hf O O O O O O Hf Hf Hf O Hf O O O Hf Hf Hf O O O O Hf Hf O Be O Cs O O Be Cs O Cs O Be Be O Cs", "tags": "11100110101111110100100100100100010101110111101110000011010011101010010111211112112221122211221212112121222222211222121212121112221211212112111211111111111111", "positions_angstrom": [[5.83, 3.285, 11.4], [0.664, 5.508, 12.432], [2.568, 3.998, 13.614], [1.158, 9.436, 7.275], [10.282, 9.322, 8.081], [7.405, 0.885, 17.261], [9.336, 1.002, 14.138], [3.871, 9.848, 6.589], [1.434, 4.023, 12.535], [7.702, 5.45, 6.541], [3.123, 0.725, 9.191], [1.529, 7.639, 13.95], [9.934, 7.94, 12.271], [5.392, 7.583, 10.247], [7.261, 2.395, 16.805], [1.961, 3.743, 11.0], [6.388, 6.367, 6.342], [1.954, 2.014, 9.038], [8.786, 3.986, 8.934], [4.925, 8.612, 6.419], [10.365, 4.014, 9.386], [4.45, 1.598, 8.911], [5.206, 7.167, 7.102], [6.199, 8.932, 10.621], [5.641, 7.363, 8.667], [8.546, 9.056, 5.501], [2.138, 9.178, 14.249], [4.771, 2.083, 7.398], [7.656, 3.997, 5.806], [1.492, 3.626, 9.477], [1.164, 9.407, 5.663], [3.706, 4.853, 7.998], [9.131, 0.048, 5.904], [4.945, 4.644, 9.144], [3.899, 6.18, 7.062], [9.937, 6.534, 14.562], [9.299, 10.493, 7.534], [9.761, 1.605, 12.697], [8.512, 9.541, 11.315], [8.874, 0.401, 17.77], [9.624, 7.906, 7.621], [10.258, 9.362, 11.298], [1.433, 8.867, 11.466], [7.132, 10.221, 10.952], [6.401, 0.665, 12.151], [0.422, 7.996, 5.255], [3.216, 0.081, 10.674], [8.404, 2.346, 12.088], [6.062, 4.562, 10.334], [3.931, 3.467, 7.166], [6.352, 2.299, 7.265], [4.395, 0.877, 6.354], [0.125, 0.099, 5.198], [2.744, 9.601, 5.404], [10.451, 0.456, 11.772], [6.986, 2.058, 11.368], [9.46, 7.758, 5.985], [5.987, 6.138, 10.921], [7.792, 2.586, 6.612], [8.871, 6.288, 5.765], [0.286, 2.871, 12.808], [7.241, 1.097, 10.013], [3.914, 7.941, 10.868], [8.246, 1.367, 5.622], [2.976, 9.17, 11.486], [8.867, 2.793, 7.823], [1.088, 10.353, 14.194], [2.251, 5.004, 8.696], [7.91, 5.144, 8.146], [0.238, 6.865, 13.178], [3.472, 9.816, 8.177], [10.405, 9.339, 9.652], [1.99, 2.489, 18.604], [0.968, 7.866, 18.041], [1.522, 9.524, 23.799], [3.495, 7.794, 18.188], [9.056, 7.452, 17.915], [8.524, 4.464, 18.047], [5.815, 6.143, 19.791], [6.765, 6.026, 23.802], [0.564, 9.517, 19.814], [3.318, 4.204, 18.176], [1.837, 7.774, 21.983], [9.58, 9.529, 23.75], [9.576, 6.033, 23.757], [3.491, 0.796, 18.091], [0.421, 2.44, 19.93], [5.617, 0.776, 23.371], [4.367, 4.283, 21.789], [8.209, 6.029, 22.28], [5.679, 9.586, 20.277], [4.737, 7.856, 19.725], [4.367, 0.776, 21.784], [7.093, 4.278, 21.986], [7.297, 6.194, 18.347], [7.092, 0.777, 21.986], [3.301, 5.999, 20.119], [4.323, 6.036, 23.748], [0.525, 6.007, 19.809], [0.821, 4.136, 18.208], [5.621, 4.278, 23.374], [2.172, 9.555, 18.341], [7.091, 7.778, 21.989], [4.724, 4.392, 19.607], [1.84, 0.776, 21.982], [9.619, 0.777, 21.796], [9.579, 2.527, 23.751], [6.766, 9.528, 23.802], [1.838, 4.28, 21.977], [2.955, 9.525, 22.266], [4.324, 9.528, 23.739], [9.907, 0.668, 19.554], [0.622, 7.53, 15.977], [0.374, 0.776, 23.377], [9.618, 4.28, 21.797], [5.617, 7.777, 23.375], [9.615, 9.084, 15.588], [0.375, 4.276, 23.378], [8.5, 6.078, 20.105], [0.372, 7.774, 23.381], [3.202, 9.588, 20.089], [1.521, 6.022, 23.8], [8.465, 9.513, 20.104], [1.522, 2.529, 23.794], [0.979, 0.784, 18.073], [3.204, 2.45, 20.169], [4.638, 0.788, 19.732], [2.958, 6.027, 22.269], [8.207, 9.528, 22.278], [4.324, 2.528, 23.738], [9.822, 4.258, 19.625], [6.766, 2.527, 23.798], [7.099, 6.906, 16.297], [2.29, 8.896, 15.882], [8.209, 2.527, 22.277], [9.984, 7.76, 19.686], [2.956, 2.529, 22.264], [5.701, 2.611, 19.923], [8.415, 2.421, 20.048], [9.62, 7.774, 21.796], [1.662, 5.955, 16.428], [2.042, 5.924, 18.404], [7.931, 8.606, 16.671], [4.366, 7.776, 21.786], [7.004, 9.503, 19.46], [6.049, 4.569, 17.909], [4.231, 5.683, 15.227], [6.667, 8.28, 18.481], [3.353, 9.349, 13.133], [10.132, 10.34, 14.715], [4.254, 1.692, 14.056], [6.83, 10.256, 16.272], [7.276, 7.62, 13.32], [7.647, 3.982, 10.122], [7.035, 1.987, 19.637], [7.25, 3.698, 17.541], [6.63, 0.699, 18.754], [10.073, 3.664, 15.551]]}, "structure_after_r2SCAN": {"cell_angstrom": [10.5, 10.5, 29.0], "elements": "O O O O Si Si O Si Si Si Si O O Si O O O O Si O O O Si O O O Si Si O Si Si Si Si O O O O Si O O O Si O Si O O O O Si O O O O O O Si Si O Si O O O O O Si O O O O Si O O Hf O O O O O O O O O O O O O O Hf O Hf O Hf O O Hf O O O O O Hf Hf O Hf O O O O O Hf O Hf Hf Hf O Hf O Hf O Hf O O O O O O Hf Hf Hf O Hf O O O Hf Hf Hf O O O O Hf Hf O Be O Cs O O Be Cs O Cs O Be Be O Cs", "tags": "11100110101111110100100100100100010101110111101110000011010011101010010111211112112221122211221212112121222222211222121212121112221211212112111211111111111111", "positions_angstrom": [[5.82, 3.222, 11.361], [0.827, 5.607, 12.438], [2.569, 3.939, 13.61], [1.158, 9.436, 7.275], [10.282, 9.322, 8.081], [7.83, 1.091, 17.124], [9.499, 1.135, 14.141], [3.871, 9.848, 6.589], [1.478, 4.068, 12.487], [7.702, 5.45, 6.541], [3.125, 0.73, 9.181], [1.643, 7.778, 13.962], [10.033, 7.98, 12.322], [5.381, 7.546, 10.248], [7.689, 2.6, 16.669], [2.025, 3.78, 10.97], [6.388, 6.367, 6.342], [1.951, 2.011, 9.037], [8.786, 3.986, 8.934], [4.925, 8.612, 6.419], [10.368, 4.003, 9.394], [4.45, 1.598, 8.911], [5.206, 7.167, 7.102], [6.221, 8.852, 10.689], [5.641, 7.363, 8.667], [8.546, 9.056, 5.501], [2.29, 9.298, 14.218], [4.771, 2.083, 7.398], [7.656, 3.997, 5.806], [1.501, 3.628, 9.467], [1.164, 9.407, 5.663], [3.706, 4.853, 7.998], [9.131, 0.048, 5.904], [4.948, 4.622, 9.128], [3.899, 6.18, 7.062], [10.14, 6.564, 14.625], [9.299, 10.493, 7.534], [9.779, 1.687, 12.653], [8.532, 9.501, 11.365], [9.305, 0.611, 17.613], [9.624, 7.906, 7.621], [10.285, 9.388, 11.308], [1.473, 8.947, 11.456], [7.138, 10.152, 11.007], [6.409, 0.611, 12.193], [0.422, 7.996, 5.255], [3.27, 0.099, 10.66], [8.363, 2.34, 12.088], [6.055, 4.52, 10.319], [3.931, 3.467, 7.166], [6.352, 2.299, 7.265], [4.395, 0.877, 6.354], [0.125, 0.099, 5.198], [2.744, 9.601, 5.404], [10.428, 0.504, 11.742], [6.962, 1.988, 11.375], [9.46, 7.758, 5.985], [5.946, 6.088, 10.917], [7.792, 2.586, 6.612], [8.871, 6.288, 5.765], [0.236, 3.008, 12.668], [7.223, 1.014, 10.04], [3.895, 7.924, 10.82], [8.246, 1.367, 5.622], [3.024, 9.19, 11.461], [8.867, 2.793, 7.823], [1.328, 10.545, 14.096], [2.251, 5.004, 8.696], [7.91, 5.144, 8.146], [0.386, 6.94, 13.224], [3.472, 9.816, 8.177], [10.392, 9.332, 9.656], [2.427, 2.701, 18.5], [1.399, 8.037, 18.022], [1.983, 9.748, 23.667], [3.936, 8.022, 18.053], [9.532, 7.623, 17.655], [8.966, 4.668, 17.914], [6.249, 6.35, 19.642], [7.226, 6.25, 23.67], [0.988, 9.741, 19.686], [3.755, 4.412, 18.035], [2.298, 7.998, 21.85], [10.041, 9.753, 23.617], [10.037, 6.257, 23.624], [3.924, 1.01, 17.964], [0.873, 2.65, 19.826], [6.078, 1.0, 23.238], [4.828, 4.508, 21.657], [8.67, 6.254, 22.148], [6.127, 9.799, 20.148], [5.181, 8.074, 19.591], [4.828, 1.0, 21.652], [7.553, 4.502, 21.854], [7.712, 6.371, 18.193], [7.552, 1.002, 21.854], [3.752, 6.22, 19.988], [4.784, 6.26, 23.615], [0.95, 6.219, 19.722], [1.261, 4.354, 18.126], [6.082, 4.502, 23.241], [2.589, 9.756, 18.206], [7.552, 8.002, 21.856], [5.16, 4.59, 19.469], [2.301, 1.0, 21.85], [10.08, 1.002, 21.664], [10.04, 2.752, 23.618], [7.226, 9.752, 23.67], [2.298, 4.504, 21.844], [3.416, 9.75, 22.134], [4.785, 9.753, 23.607], [10.346, 0.889, 19.413], [0.798, 7.649, 16.024], [0.835, 1.0, 23.245], [10.079, 4.504, 21.665], [6.077, 8.001, 23.242], [9.912, 9.224, 15.447], [0.836, 4.501, 23.245], [8.938, 6.325, 19.951], [0.833, 7.999, 23.248], [3.646, 9.808, 19.953], [1.982, 6.247, 23.668], [8.906, 9.732, 19.968], [1.982, 2.754, 23.661], [1.404, 1.011, 17.943], [3.668, 2.68, 20.037], [5.086, 0.998, 19.596], [3.418, 6.252, 22.136], [8.668, 9.752, 22.146], [4.785, 2.753, 23.606], [10.263, 4.473, 19.504], [7.226, 2.752, 23.665], [7.389, 7.08, 16.201], [2.484, 9.082, 15.846], [8.67, 2.752, 22.144], [10.394, 7.971, 19.541], [3.417, 2.753, 22.132], [6.154, 2.826, 19.814], [8.862, 2.635, 19.912], [10.08, 7.999, 21.664], [2.013, 6.159, 16.356], [2.463, 6.135, 18.313], [8.228, 8.79, 16.522], [4.827, 8.0, 21.654], [7.449, 9.734, 19.336], [6.486, 4.736, 17.795], [4.43, 5.652, 15.047], [7.153, 8.49, 18.375], [3.489, 9.368, 13.073], [10.375, 10.492, 14.62], [4.33, 1.699, 14.113], [7.186, 10.473, 16.167], [7.463, 7.284, 13.233], [7.648, 3.989, 10.12], [7.479, 2.206, 19.511], [7.7, 3.896, 17.404], [7.079, 0.918, 18.634], [10.547, 3.637, 15.534]]}, "run_times": ["melt and quench of 2 cells with the learned potential PET-MAD, 64 runs (158 atoms): 2,095 to 4,221 s each on 4 vCPUs (AMD EPYC, Intel Xeon).", "r²SCAN relaxation, 125 runs (158 atoms): 93 to 1,151 s each on 16 vCPUs (AMD EPYC, Intel Xeon).", "HSE06 single point, 4 runs (158 atoms): 336 to 896 s each on 16 vCPUs (AMD EPYC, Intel Xeon)."]}